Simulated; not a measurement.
{"formula": "Cd4B6O13", "space_group": "I-43m", "property": "orbital make-up of the electronic states", "method": {"name": "r²SCAN, with Löwdin's projections of the states", "program": "our DFT code", "known_error": "In our tests on 61 crystals, our DFT code and VASP agreed within 0.05 eV on a centre and 1 point on a share nine times in ten, but another choice of orbitals often changes a share by 10 to 60% of itself, and typically moves a centre by 0.1 eV, or by 0.3 for an early metal's d and 0.7 for a metal's p."}, "notes": ["Our DFT code projects the states on free atoms' orbitals, made orthogonal by Löwdin's method, and our own script averages over energy, so counts and shares are approximate.", "A shell's centre is the mean energy of the middle 80% of its filled states, over all its element's atoms, and its marks are the means around their 10% and 90% points. Its count includes its share of the bonds, so a formally empty shell has one too.", "What a shell has below the lowest energy that is counted, as in the 2s bands of N, O and F, is left out, so its count can be short.", "In our tests against measurement (in arXiv:1505.05245 and arXiv:2007.11150), r²SCAN put the d states of Zn and Cd 1.6 to 3.2 eV too high.", "Energies are from the valence-band top, and states are counted down to −12 eV, or −17 for Cd 4d. A shell may have gaps between its marks, so its centre is a mean and needn't be a level. Weight in a distant band can pull a mark far out, and the centre too.", "The shares of the highest filled and the lowest empty state are means over any states that are degenerate with them. Those within 0.3 eV can differ, since a flatter band nearby can outweigh that state.", "The remaining notes are on the crystal's structure and ground state.", "The gap in r²SCAN is typically 20 to 30% too narrow, by our tests."], "caution": "Some of these results are doubtful; see the notes after them.", "values": {"filled_shells": {"Cd 4d": {"electrons_per_atom": 9.9, "centre_eV": -6.12, "lower_mark_eV": -6.9, "upper_mark_eV": -4.1}, "B 2p": {"electrons_per_atom": 1.1, "centre_eV": -5.74, "lower_mark_eV": -8.0, "upper_mark_eV": -2.5}, "O 2p": {"electrons_per_atom": 5.0, "centre_eV": -2.98, "lower_mark_eV": -7.6, "upper_mark_eV": -0.4}}, "shares_within_0.3_eV_of_the_valence_band_top_percent": {"O 2p": 95, "Cd 4d": 3, "the rest": 2}, "shares_within_0.3_eV_of_the_conduction_band_bottom_percent": {"O 2p": 15, "the rest": 85}, "shares_of_the_highest_filled_state_percent": {"O 2p": 95, "Cd 4d": 3, "the rest": 1}, "shares_of_the_lowest_empty_state_percent": {"O 2p": 12, "the rest": 88}}, "structure": {"cell": {"a": 7.806}, "sites": [["Cd", "8c", 0.1586, 0.1586, 0.1586], ["B", "12d", 0.25, 0.5, 0], ["O", "2a", 0, 0, 0], ["O", "24g", 0.1462, 0.1462, 0.4387]], "relaxed_in": "r²SCAN", "starting_structure": "a calculated one from the Materials Project"}, "ground_state": {"method": "r²SCAN", "program": "our DFT code", "energy_above_hull_meV_per_atom": 24, "magnetic_order": "none"}, "notes_on_the_results": {"notes": ["The rest of the states lies in shells that aren't named, such as most elements' outer s, or in no orbital, as between the atoms. At the conduction-band bottom it is so large that the named shells are a poor description. Most metals' empty p shells aren't projected on, so their neighbours' counts and shares take in part of that weight."]}, "run_times": {"this_property": ["Our DFT code, r²SCAN single point with density of states (23 atoms, 5×5×5 k-mesh, 10×10×10 k-mesh for the density of states): 33 s on 16 vCPUs (Intel Xeon)."]}}